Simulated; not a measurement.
{"material": "amorphous Ga₀.₇La₀.₃O₁.₂₉N₀.₁₄ on GaN", "family": "amorphous insulators on GaN and silicon carbide", "design": {"channel": "GaN", "host": "Ga", "guest": "La", "share": 0.3, "nitrogen": 0.1}, "what": "one periodic stack of amorphous Ga₀.₇La₀.₃O₁.₂₉N₀.₁₄ and GaN(0001), with two interfaces", "formula": "Ga155La15H18N128O72", "method": "Quenched from the melt with the learned potential PET-MAD, and partly relaxed in r²SCAN with the channel's inner planes held. The barriers use this stack's line-up, HSE06 edges for the channel, and dielectric-dependent PBE0 edges for the vibrating glass. The channel is two mirrored halves, whose backs are capped with hydrogen and face each other across a gap.", "check_against_measurements": {"summary": "Barriers for holes were compared with 18 photoemission values from three groups, mostly of simple oxides on GaN. A change of insulator within one group's values was 0.63 eV off, against 1.03 eV for predicting no change, but among the metal oxides alone it was hardly better than predicting no change. Barriers for electrons failed the same check (1.6 eV off, no better than no change), and oxynitrides, the interface's own dipole and the other properties are unchecked.", "properties": {"barrier for holes": {"bar": "missed, with an error in a change of 0.63 eV, where 0.5 was allowed and predicting no change gives 1.03", "least_change_taken_as_resolved": "0.65 eV"}}, "failed": {"barrier for electrons": "an error in a change of 1.63 eV, against a bar of 0.50 and 1.60 for predicting no change"}}, "known_limit": "Against 12 measured cases on GaN and SiC, ten of this method's conduction edges were within about 0.8 eV, as often high as low. MgO's was about 3 eV too low, and that of an oxide of Al and Ti 1.5 eV too high. So a change in the barrier for electrons between insulators was no better than predicting none.", "caveats": ["By our own rule, a cell is partly crystallised if its cations' strongest Bragg peak is over half a perfect crystal's. Glassy ones have 0.15 to 0.4 of it, and some lie between.", "The hybrid's gaps of these glasses can miss those of real films by about 2 eV either way. Silica's is 9.9 eV against a measured 8.9 (Afanas'ev and Stesmans, 2000), and MgO's barriers on GaN are 2.3 eV for holes and 0.1 for electrons, against a measured 1.2 and 2.8 (Supardan and colleagues, 2019)."], "against_photoemission": "This very pair wasn't compared. In the check's Ga₂O₃ on GaN, the insulator's conduction edge over the channel's valence edge is 0.38 eV below one group's measured value, and the barrier for holes is within 0.1 eV of one group's measured value. Nitrogen moves the valence edge, and this design may miss by another amount.", "quench_ps": 13.8, "partly_crystallised": false, "strongest_bragg_peak_of_the_cations": 0.146, "barriers_ev": {"electrons": 0.585, "holes": 0.917}, "r2scan_gap_at_one_k_point_ev": 2.133, "largest_force_left_ev_angstrom": 0.093, "structure_from_learned_potential": {"lattice_angstrom": [[9.567, 5.524, 0.0], [-9.567, 5.524, 0.0], [0.0, 0.0, 48.492]], "sites_fractional": [["Ga", 0.996, 0.5, 0.5758], ["Ga", 0.168, 0.8361, 0.5765], ["Ga", 0.0003, 0.0015, 0.58], ["Ga", 0.1635, 0.3294, 0.5778], ["Ga", 0.3317, 0.6658, 0.5794], ["Ga", 0.3339, 0.1726, 0.5813], ["Ga", 0.4996, 0.4999, 0.5785], ["Ga", 0.6635, 0.8348, 0.5792], ["Ga", 0.5005, 0.0014, 0.578], ["Ga", 0.6603, 0.332, 0.5775], ["Ga", 0.8333, 0.67, 0.576], ["Ga", 0.8317, 0.1685, 0.581], ["N", 0.1663, 0.6675, 0.5651], ["N", 0.3345, 0.0058, 0.5656], ["N", 0.1662, 0.1655, 0.5658], ["N", 0.3317, 0.499, 0.566], ["N", 0.4969, 0.832, 0.5656], ["N", 0.4958, 0.3334, 0.565], ["N", 0.6645, 0.6689, 0.565], ["N", 0.8326, 0.0014, 0.5672], ["N", 0.6662, 0.167, 0.5652], ["N", 0.8292, 0.5006, 0.5647], ["N", 0.001, 0.8367, 0.5646], ["N", 0.9983, 0.3321, 0.565], ["Ga", 0.1673, 0.667, 0.5248], ["Ga", 0.3342, 0.002, 0.5253], ["Ga", 0.1671, 0.1661, 0.5255], ["Ga", 0.3332, 0.4999, 0.5254], ["Ga", 0.4996, 0.833, 0.5252], ["Ga", 0.4988, 0.3328, 0.525], ["Ga", 0.6658, 0.667, 0.5249], ["Ga", 0.8335, 0.0006, 0.526], ["Ga", 0.6671, 0.1665, 0.5252], ["Ga", 0.8324, 0.4998, 0.5245], ["Ga", 0.0004, 0.8346, 0.5246], ["Ga", 0.9994, 0.332, 0.525], ["N", 0.0, 0.5, 0.5118], ["N", 0.1667, 0.8333, 0.5118], ["N", 0.0, 0.0, 0.5118], ["N", 0.1667, 0.3333, 0.5118], ["N", 0.3333, 0.6667, 0.5118], ["N", 0.3333, 0.1667, 0.5118], ["N", 0.5, 0.5, 0.5118], ["N", 0.6667, 0.8333, 0.5118], ["N", 0.5, 0.0, 0.5118], ["N", 0.6667, 0.3333, 0.5118], ["N", 0.8333, 0.6667, 0.5118], ["N", 0.8333, 0.1667, 0.5118], ["Ga", 0.0, 0.5, 0.4715], ["Ga", 0.1667, 0.8333, 0.4715], ["Ga", 0.0, 0.0, 0.4715], ["Ga", 0.1667, 0.3333, 0.4715], ["Ga", 0.3333, 0.6667, 0.4715], ["Ga", 0.3333, 0.1667, 0.4715], ["Ga", 0.5, 0.5, 0.4715], ["Ga", 0.6667, 0.8333, 0.4715], ["Ga", 0.5, 0.0, 0.4715], ["Ga", 0.6667, 0.3333, 0.4715], ["Ga", 0.8333, 0.6667, 0.4715], ["Ga", 0.8333, 0.1667, 0.4715], ["N", 0.1667, 0.6667, 0.4583], ["N", 0.3333, 1.0, 0.4583], ["N", 0.1667, 0.1667, 0.4583], ["N", 0.3333, 0.5, 0.4583], ["N", 0.5, 0.8333, 0.4583], ["N", 0.5, 0.3333, 0.4583], ["N", 0.6667, 0.6667, 0.4583], ["N", 0.8333, 1.0, 0.4583], ["N", 0.6667, 0.1667, 0.4583], ["N", 0.8333, 0.5, 0.4583], ["N", 0.0, 0.8333, 0.4583], ["N", 1.0, 0.3333, 0.4583], ["Ga", 0.1667, 0.6667, 0.4179], ["Ga", 0.3333, 1.0, 0.4179], ["Ga", 0.1667, 0.1667, 0.4179], ["Ga", 0.3333, 0.5, 0.4179], ["Ga", 0.5, 0.8333, 0.4179], ["Ga", 0.5, 0.3333, 0.4179], ["Ga", 0.6667, 0.6667, 0.4179], ["Ga", 0.8333, 1.0, 0.4179], ["Ga", 0.6667, 0.1667, 0.4179], ["Ga", 0.8333, 0.5, 0.4179], ["Ga", 0.0, 0.8333, 0.4179], ["Ga", 1.0, 0.3333, 0.4179], ["N", 0.0, 0.5, 0.4047], ["N", 0.1667, 0.8333, 0.4047], ["N", 0.0, 0.0, 0.4047], ["N", 0.1667, 0.3333, 0.4047], ["N", 0.3333, 0.6667, 0.4047], ["N", 0.3333, 0.1667, 0.4047], ["N", 0.5, 0.5, 0.4047], ["N", 0.6667, 0.8333, 0.4047], ["N", 0.5, 0.0, 0.4047], ["N", 0.6667, 0.3333, 0.4047], ["N", 0.8333, 0.6667, 0.4047], ["N", 0.8333, 0.1667, 0.4047], ["Ga", 0.0, 0.5, 0.3644], ["Ga", 0.1667, 0.8333, 0.3644], ["Ga", 0.0, 0.0, 0.3644], ["Ga", 0.1667, 0.3333, 0.3644], ["Ga", 0.3333, 0.6667, 0.3644], ["Ga", 0.3333, 0.1667, 0.3644], ["Ga", 0.5, 0.5, 0.3644], ["Ga", 0.6667, 0.8333, 0.3644], ["Ga", 0.5, 0.0, 0.3644], ["Ga", 0.6667, 0.3333, 0.3644], ["Ga", 0.8333, 0.6667, 0.3644], ["Ga", 0.8333, 0.1667, 0.3644], ["N", 0.1667, 0.6667, 0.3512], ["N", 0.3333, 1.0, 0.3512], ["N", 0.1667, 0.1667, 0.3512], ["N", 0.3333, 0.5, 0.3512], ["N", 0.5, 0.8333, 0.3512], ["N", 0.5, 0.3333, 0.3512], ["N", 0.6667, 0.6667, 0.3512], ["N", 0.8333, 1.0, 0.3512], ["N", 0.6667, 0.1667, 0.3512], ["N", 0.8333, 0.5, 0.3512], ["N", 0.0, 0.8333, 0.3512], ["N", 1.0, 0.3333, 0.3512], ["H", 0.3333, 1.0, 0.3301], ["H", 0.1667, 0.1667, 0.3301], ["H", 0.3333, 0.5, 0.3301], ["H", 0.5, 0.8333, 0.3301], ["H", 0.6667, 0.6667, 0.3301], ["H", 0.6667, 0.1667, 0.3301], ["H", 0.8333, 0.5, 0.3301], ["H", 0.0, 0.8333, 0.3301], ["H", 1.0, 0.3333, 0.3301], ["Ga", 0.9949, 0.5008, 0.0014], ["Ga", 0.1747, 0.8315, 0.9979], ["Ga", 0.997, 0.0066, 0.9968], ["Ga", 0.1636, 0.3318, 0.9999], ["Ga", 0.3305, 0.6626, 0.0013], ["Ga", 0.3179, 0.1538, 0.0003], ["Ga", 0.4994, 0.4959, 0.001], ["Ga", 0.6616, 0.829, 0.9997], ["Ga", 0.4981, 0.0009, 0.9999], ["Ga", 0.6569, 0.3237, 0.0014], ["Ga", 0.8326, 0.6679, 0.003], ["Ga", 0.8305, 0.1681, 0.0018], ["N", 0.1637, 0.6632, 0.0136], ["N", 0.3317, 0.996, 0.0139], ["N", 0.1575, 0.1645, 0.0134], ["N", 0.3327, 0.4963, 0.0136], ["N", 0.4976, 0.8325, 0.0128], ["N", 0.4887, 0.3248, 0.0132], ["N", 0.6635, 0.6644, 0.0139], ["N", 0.8296, 0.9976, 0.0121], ["N", 0.6634, 0.1622, 0.0148], ["N", 0.8274, 0.4975, 0.0142], ["N", 0.0045, 0.8397, 0.0103], ["N", 0.9984, 0.3352, 0.0136], ["Ga", 0.1664, 0.6668, 0.0537], ["Ga", 0.3334, 0.9993, 0.0536], ["Ga", 0.1652, 0.1663, 0.0535], ["Ga", 0.3331, 0.4992, 0.0537], ["Ga", 0.5001, 0.8339, 0.0533], ["Ga", 0.4982, 0.332, 0.0535], ["Ga", 0.6657, 0.6664, 0.0541], ["Ga", 0.8336, 0.9995, 0.0531], ["Ga", 0.666, 0.1657, 0.0543], ["Ga", 0.8326, 0.4991, 0.0542], ["Ga", 0.0025, 0.8361, 0.0525], ["Ga", 0.0004, 0.3338, 0.0538], ["N", 0.0, 0.5, 0.0668], ["N", 0.1667, 0.8333, 0.0668], ["N", 0.0, 0.0, 0.0668], ["N", 0.1667, 0.3333, 0.0668], ["N", 0.3333, 0.6667, 0.0668], ["N", 0.3333, 0.1667, 0.0668], ["N", 0.5, 0.5, 0.0668], ["N", 0.6667, 0.8333, 0.0668], ["N", 0.5, 0.0, 0.0668], ["N", 0.6667, 0.3333, 0.0668], ["N", 0.8333, 0.6667, 0.0668], ["N", 0.8333, 0.1667, 0.0668], ["Ga", 0.0, 0.5, 0.1071], ["Ga", 0.1667, 0.8333, 0.1071], ["Ga", 0.0, 0.0, 0.1071], ["Ga", 0.1667, 0.3333, 0.1071], ["Ga", 0.3333, 0.6667, 0.1071], ["Ga", 0.3333, 0.1667, 0.1071], ["Ga", 0.5, 0.5, 0.1071], ["Ga", 0.6667, 0.8333, 0.1071], ["Ga", 0.5, 0.0, 0.1071], ["Ga", 0.6667, 0.3333, 0.1071], ["Ga", 0.8333, 0.6667, 0.1071], ["Ga", 0.8333, 0.1667, 0.1071], ["N", 0.1667, 0.6667, 0.1203], ["N", 0.3333, 1.0, 0.1203], ["N", 0.1667, 0.1667, 0.1203], ["N", 0.3333, 0.5, 0.1203], ["N", 0.5, 0.8333, 0.1203], ["N", 0.5, 0.3333, 0.1203], ["N", 0.6667, 0.6667, 0.1203], ["N", 0.8333, 1.0, 0.1203], ["N", 0.6667, 0.1667, 0.1203], ["N", 0.8333, 0.5, 0.1203], ["N", 0.0, 0.8333, 0.1203], ["N", 1.0, 0.3333, 0.1203], ["Ga", 0.1667, 0.6667, 0.1607], ["Ga", 0.3333, 1.0, 0.1607], ["Ga", 0.1667, 0.1667, 0.1607], ["Ga", 0.3333, 0.5, 0.1607], ["Ga", 0.5, 0.8333, 0.1607], ["Ga", 0.5, 0.3333, 0.1607], ["Ga", 0.6667, 0.6667, 0.1607], ["Ga", 0.8333, 1.0, 0.1607], ["Ga", 0.6667, 0.1667, 0.1607], ["Ga", 0.8333, 0.5, 0.1607], ["Ga", 0.0, 0.8333, 0.1607], ["Ga", 1.0, 0.3333, 0.1607], ["N", 0.0, 0.5, 0.1739], ["N", 0.1667, 0.8333, 0.1739], ["N", 0.0, 0.0, 0.1739], ["N", 0.1667, 0.3333, 0.1739], ["N", 0.3333, 0.6667, 0.1739], ["N", 0.3333, 0.1667, 0.1739], ["N", 0.5, 0.5, 0.1739], ["N", 0.6667, 0.8333, 0.1739], ["N", 0.5, 0.0, 0.1739], ["N", 0.6667, 0.3333, 0.1739], ["N", 0.8333, 0.6667, 0.1739], ["N", 0.8333, 0.1667, 0.1739], ["Ga", 0.0, 0.5, 0.2142], ["Ga", 0.1667, 0.8333, 0.2142], ["Ga", 0.0, 0.0, 0.2142], ["Ga", 0.1667, 0.3333, 0.2142], ["Ga", 0.3333, 0.6667, 0.2142], ["Ga", 0.3333, 0.1667, 0.2142], ["Ga", 0.5, 0.5, 0.2142], ["Ga", 0.6667, 0.8333, 0.2142], ["Ga", 0.5, 0.0, 0.2142], ["Ga", 0.6667, 0.3333, 0.2142], ["Ga", 0.8333, 0.6667, 0.2142], ["Ga", 0.8333, 0.1667, 0.2142], ["N", 0.1667, 0.6667, 0.2274], ["N", 0.3333, 1.0, 0.2274], ["N", 0.1667, 0.1667, 0.2274], ["N", 0.3333, 0.5, 0.2274], ["N", 0.5, 0.8333, 0.2274], ["N", 0.5, 0.3333, 0.2274], ["N", 0.6667, 0.6667, 0.2274], ["N", 0.8333, 1.0, 0.2274], ["N", 0.6667, 0.1667, 0.2274], ["N", 0.8333, 0.5, 0.2274], ["N", 0.0, 0.8333, 0.2274], ["N", 1.0, 0.3333, 0.2274], ["H", 0.3333, 1.0, 0.2485], ["H", 0.1667, 0.1667, 0.2485], ["H", 0.3333, 0.5, 0.2485], ["H", 0.5, 0.8333, 0.2485], ["H", 0.6667, 0.6667, 0.2485], ["H", 0.6667, 0.1667, 0.2485], ["H", 0.8333, 0.5, 0.2485], ["H", 0.0, 0.8333, 0.2485], ["H", 1.0, 0.3333, 0.2485], ["O", 0.8025, 0.4128, 0.6616], ["Ga", 0.8877, 0.8545, 0.8852], ["Ga", 0.464, 0.251, 0.7353], ["O", 0.5191, 0.3208, 0.8187], ["O", 0.6641, 0.8081, 0.9616], ["O", 0.9885, 0.443, 0.7542], ["O", 0.669, 0.6275, 0.665], ["O", 0.9723, 0.0208, 0.9553], ["O", 0.9886, 0.4848, 0.6141], ["O", 0.7342, 0.53, 0.9199], ["O", 0.1587, 0.9274, 0.8122], ["O", 0.2526, 0.2374, 0.912], ["O", 0.7543, 0.4371, 0.8584], ["O", 0.5076, 0.6926, 0.8285], ["N", 0.0372, 0.825, 0.8892], ["O", 0.988, 0.7379, 0.6634], ["N", 0.648, 0.3096, 0.963], ["O", 0.0718, 0.1704, 0.8187], ["Ga", 0.6774, 0.1625, 0.9451], ["O", 0.6585, 0.3328, 0.6153], ["Ga", 0.3319, 0.4902, 0.9487], ["O", 0.1699, 0.8502, 0.6151], ["O", 0.414, 0.6132, 0.7576], ["La", 0.6974, 0.1912, 0.825], ["Ga", 0.9692, 0.3554, 0.7865], ["O", 0.4999, 0.3803, 0.8808], ["Ga", 0.8151, 0.3334, 0.6294], ["Ga", 0.145, 0.4804, 0.6273], ["Ga", 0.7939, 0.478, 0.9515], ["O", 0.6387, 0.813, 0.6176], ["O", 0.7843, 0.2116, 0.7138], ["O", 0.2714, 0.3368, 0.6693], ["La", 0.1468, 0.1738, 0.7155], ["Ga", 0.749, 0.0338, 0.7146], ["Ga", 0.6851, 0.3978, 0.8931], ["O", 0.341, 0.9443, 0.6641], ["La", 0.6503, 0.5648, 0.8315], ["Ga", 0.1128, 0.3324, 0.8373], ["O", 0.2662, 0.1453, 0.8498], ["O", 0.386, 0.5478, 0.9132], ["O", 0.3407, 0.648, 0.9638], ["Ga", 0.9987, 0.3567, 0.9478], ["O", 0.1932, 0.8083, 0.9607], ["N", 0.5886, 0.9186, 0.7389], ["O", 0.8383, 0.4, 0.8023], ["Ga", 0.5355, 0.7563, 0.7128], ["O", 0.8217, 0.182, 0.6184], ["O", 0.1199, 0.3799, 0.7139], ["Ga", 0.3599, 0.6546, 0.8525], ["O", 0.6642, 0.0004, 0.9241], ["O", 0.8422, 0.7046, 0.614], ["O", 0.5046, 0.502, 0.9609], ["O", 0.3089, 0.6409, 0.6178], ["Ga", 0.9847, 0.8216, 0.7983], ["O", 0.7012, 0.971, 0.8194], ["Ga", 0.9447, 0.3706, 0.7168], ["O", 0.385, 0.9818, 0.9051], ["O", 0.0229, 0.0045, 0.6186], ["Ga", 0.7941, 0.9505, 0.9349], ["O", 0.4966, 0.1469, 0.7613], ["Ga", 0.6715, 0.6482, 0.9436], ["La", 0.8061, 0.5175, 0.7636], ["Ga", 0.0857, 0.192, 0.9298], ["O", 0.9945, 0.7456, 0.7641], ["O", 0.84, 0.1902, 0.9635], ["O", 0.2164, 0.6896, 0.8509], ["Ga", 0.892, 0.0542, 0.8063], ["La", 0.6172, 0.7892, 0.7802], ["O", 0.0956, 0.891, 0.7107], ["Ga", 0.2355, 0.9888, 0.6855], ["O", 0.6619, 0.8911, 0.6862], ["O", 0.1069, 0.5004, 0.6632], ["O", 0.8671, 0.8919, 0.792], ["O", 0.2889, 0.8559, 0.7475], ["Ga", 0.1806, 0.1822, 0.6384], ["O", 0.1656, 0.0597, 0.7579], ["Ga", 0.5673, 0.0669, 0.8883], ["La", 0.274, 0.1651, 0.7983], ["La", 0.4234, 0.817, 0.93], ["O", 0.2767, 0.4472, 0.8581], ["O", 0.5291, 0.5073, 0.6163], ["O", 0.2559, 0.0962, 0.9646], ["La", 0.844, 0.8001, 0.6948], ["O", 0.9419, 0.2906, 0.853], ["La", 0.4248, 0.1907, 0.9337], ["Ga", 0.4513, 0.2462, 0.8527], ["O", 0.8269, 0.6568, 0.9643], ["Ga", 0.1424, 0.893, 0.7467], ["O", 0.4833, 0.8034, 0.876], ["O", 0.3634, 0.3324, 0.7504], ["Ga", 0.5176, 0.518, 0.7489], ["N", 0.0063, 0.2958, 0.9131], ["O", 0.1162, 0.4522, 0.81], ["O", 0.4759, 0.9796, 0.6158], ["Ga", 0.9726, 0.5649, 0.6709], ["O", 0.9066, 0.0175, 0.7168], ["N", 0.6593, 0.2332, 0.9088], ["La", 0.0505, 0.8517, 0.9374], ["O", 0.647, 0.6905, 0.7286], ["O", 0.8818, 0.6572, 0.8173], ["Ga", 0.3356, 0.009, 0.6285], ["Ga", 0.641, 0.8671, 0.853], ["O", 0.773, 0.7869, 0.9182], ["O", 0.3669, 0.1536, 0.7047], ["Ga", 0.2436, 0.4765, 0.683], ["Ga", 0.6743, 0.6765, 0.629], ["O", 0.9685, 0.4957, 0.9616], ["La", 0.5464, 0.3769, 0.6522], ["O", 0.153, 0.3208, 0.617], ["N", 0.3628, 0.6597, 0.6953], ["O", 0.7122, 0.0593, 0.8691], ["La", 0.2304, 0.9199, 0.8605], ["O", 0.981, 0.5501, 0.7088], ["O", 0.9267, 0.0348, 0.9003], ["O", 0.5016, 0.1074, 0.8549], ["O", 0.1237, 0.051, 0.6685], ["O", 0.6345, 0.5795, 0.7818], ["Ga", 0.3376, 0.3973, 0.8903], ["Ga", 0.8837, 0.1795, 0.8866], ["La", 0.9836, 0.5458, 0.8409], ["La", 0.4752, 0.8238, 0.65], ["N", 0.3397, 0.1793, 0.6218], ["O", 0.7581, 0.7949, 0.8578], ["O", 0.8524, 0.1697, 0.7862], ["O", 0.6197, 0.4262, 0.7324], ["Ga", 0.0107, 0.836, 0.6309], ["Ga", 0.4742, 0.9885, 0.7464], ["O", 0.5048, 0.0186, 0.9618], ["La", 0.2277, 0.6167, 0.7387], ["N", 0.1585, 0.3403, 0.9606]]}, "structure_after_r2scan": {"lattice_angstrom": [[9.567, 5.524, 0.0], [-9.567, 5.524, 0.0], [0.0, 0.0, 48.492]], "sites_fractional": [["Ga", 0.9992, 0.5008, 0.576], ["Ga", 0.1708, 0.8366, 0.5764], ["Ga", 0.003, 0.0019, 0.5804], ["Ga", 0.1657, 0.33, 0.5781], ["Ga", 0.3349, 0.6669, 0.5793], ["Ga", 0.3366, 0.1733, 0.5812], ["Ga", 0.5023, 0.5008, 0.5786], ["Ga", 0.6664, 0.8355, 0.5792], ["Ga", 0.5031, 0.0018, 0.5777], ["Ga", 0.6629, 0.3326, 0.5778], ["Ga", 0.8356, 0.6702, 0.576], ["Ga", 0.8339, 0.1696, 0.581], ["N", 0.1692, 0.6682, 0.5651], ["N", 0.337, 0.0064, 0.5654], ["N", 0.1682, 0.1662, 0.5659], ["N", 0.334, 0.4994, 0.566], ["N", 0.4998, 0.8325, 0.5655], ["N", 0.4989, 0.3346, 0.565], ["N", 0.6671, 0.6697, 0.565], ["N", 0.8355, 0.0025, 0.5672], ["N", 0.6685, 0.168, 0.5651], ["N", 0.8321, 0.501, 0.5648], ["N", 0.0035, 0.8374, 0.5646], ["N", 0.0009, 0.3329, 0.565], ["Ga", 0.1676, 0.667, 0.5248], ["Ga", 0.3345, 0.0022, 0.5253], ["Ga", 0.1672, 0.1663, 0.5256], ["Ga", 0.3334, 0.4998, 0.5255], ["Ga", 0.4999, 0.833, 0.5252], ["Ga", 0.4992, 0.333, 0.5252], ["Ga", 0.666, 0.6671, 0.525], ["Ga", 0.834, 0.0008, 0.5262], ["Ga", 0.6674, 0.1668, 0.5253], ["Ga", 0.8327, 0.4998, 0.5246], ["Ga", 0.0007, 0.8348, 0.5247], ["Ga", 0.9998, 0.3321, 0.5251], ["N", 0.0, 0.5, 0.5118], ["N", 0.1667, 0.8333, 0.5118], ["N", 0.0, 0.0, 0.5118], ["N", 0.1667, 0.3333, 0.5118], ["N", 0.3333, 0.6667, 0.5118], ["N", 0.3333, 0.1667, 0.5118], ["N", 0.5, 0.5, 0.5118], ["N", 0.6667, 0.8333, 0.5118], ["N", 0.5, 0.0, 0.5118], ["N", 0.6667, 0.3333, 0.5118], ["N", 0.8333, 0.6667, 0.5118], ["N", 0.8333, 0.1667, 0.5118], ["Ga", 0.0, 0.5, 0.4715], ["Ga", 0.1667, 0.8333, 0.4715], ["Ga", 0.0, 0.0, 0.4715], ["Ga", 0.1667, 0.3333, 0.4715], ["Ga", 0.3333, 0.6667, 0.4715], ["Ga", 0.3333, 0.1667, 0.4715], ["Ga", 0.5, 0.5, 0.4715], ["Ga", 0.6667, 0.8333, 0.4715], ["Ga", 0.5, 0.0, 0.4715], ["Ga", 0.6667, 0.3333, 0.4715], ["Ga", 0.8333, 0.6667, 0.4715], ["Ga", 0.8333, 0.1667, 0.4715], ["N", 0.1667, 0.6667, 0.4583], ["N", 0.3333, 1.0, 0.4583], ["N", 0.1667, 0.1667, 0.4583], ["N", 0.3333, 0.5, 0.4583], ["N", 0.5, 0.8333, 0.4583], ["N", 0.5, 0.3333, 0.4583], ["N", 0.6667, 0.6667, 0.4583], ["N", 0.8333, 1.0, 0.4583], ["N", 0.6667, 0.1667, 0.4583], ["N", 0.8333, 0.5, 0.4583], ["N", 0.0, 0.8333, 0.4583], ["N", 1.0, 0.3333, 0.4583], ["Ga", 0.1667, 0.6667, 0.4179], ["Ga", 0.3333, 1.0, 0.4179], ["Ga", 0.1667, 0.1667, 0.4179], ["Ga", 0.3333, 0.5, 0.4179], ["Ga", 0.5, 0.8333, 0.4179], ["Ga", 0.5, 0.3333, 0.4179], ["Ga", 0.6667, 0.6667, 0.4179], ["Ga", 0.8333, 1.0, 0.4179], ["Ga", 0.6667, 0.1667, 0.4179], ["Ga", 0.8333, 0.5, 0.4179], ["Ga", 0.0, 0.8333, 0.4179], ["Ga", 1.0, 0.3333, 0.4179], ["N", 0.0, 0.5, 0.4047], ["N", 0.1667, 0.8333, 0.4047], ["N", 0.0, 0.0, 0.4047], ["N", 0.1667, 0.3333, 0.4047], ["N", 0.3333, 0.6667, 0.4047], ["N", 0.3333, 0.1667, 0.4047], ["N", 0.5, 0.5, 0.4047], ["N", 0.6667, 0.8333, 0.4047], ["N", 0.5, 0.0, 0.4047], ["N", 0.6667, 0.3333, 0.4047], ["N", 0.8333, 0.6667, 0.4047], ["N", 0.8333, 0.1667, 0.4047], ["Ga", 0.0, 0.5, 0.3644], ["Ga", 0.1667, 0.8333, 0.3644], ["Ga", 0.0, 0.0, 0.3644], ["Ga", 0.1667, 0.3333, 0.3644], ["Ga", 0.3333, 0.6667, 0.3644], ["Ga", 0.3333, 0.1667, 0.3644], ["Ga", 0.5, 0.5, 0.3644], ["Ga", 0.6667, 0.8333, 0.3644], ["Ga", 0.5, 0.0, 0.3644], ["Ga", 0.6667, 0.3333, 0.3644], ["Ga", 0.8333, 0.6667, 0.3644], ["Ga", 0.8333, 0.1667, 0.3644], ["N", 0.1667, 0.6667, 0.3512], ["N", 0.3333, 1.0, 0.3512], ["N", 0.1667, 0.1667, 0.3512], ["N", 0.3333, 0.5, 0.3512], ["N", 0.5, 0.8333, 0.3512], ["N", 0.5, 0.3333, 0.3512], ["N", 0.6667, 0.6667, 0.3512], ["N", 0.8333, 1.0, 0.3512], ["N", 0.6667, 0.1667, 0.3512], ["N", 0.8333, 0.5, 0.3512], ["N", 0.0, 0.8333, 0.3512], ["N", 1.0, 0.3333, 0.3512], ["H", 0.3333, 1.0, 0.3301], ["H", 0.1667, 0.1667, 0.3301], ["H", 0.3333, 0.5, 0.3301], ["H", 0.5, 0.8333, 0.3301], ["H", 0.6667, 0.6667, 0.3301], ["H", 0.6667, 0.1667, 0.3301], ["H", 0.8333, 0.5, 0.3301], ["H", 0.0, 0.8333, 0.3301], ["H", 1.0, 0.3333, 0.3301], ["Ga", 0.9976, 0.5014, 0.0011], ["Ga", 0.1766, 0.8324, 0.9984], ["Ga", 0.9992, 0.0073, 0.9968], ["Ga", 0.1671, 0.3327, 0.9997], ["Ga", 0.3328, 0.6638, 0.0006], ["Ga", 0.3214, 0.1559, 0.0002], ["Ga", 0.5028, 0.4975, 0.0007], ["Ga", 0.6639, 0.8298, 0.9993], ["Ga", 0.5007, 0.0015, 0.9993], ["Ga", 0.6591, 0.3245, 0.001], ["Ga", 0.8347, 0.6686, 0.0032], ["Ga", 0.8334, 0.1694, 0.0016], ["N", 0.1662, 0.6635, 0.0135], ["N", 0.335, 0.9977, 0.0138], ["N", 0.16, 0.165, 0.0134], ["N", 0.3357, 0.4979, 0.0134], ["N", 0.4998, 0.8332, 0.0125], ["N", 0.4917, 0.3264, 0.0131], ["N", 0.666, 0.666, 0.0139], ["N", 0.8316, 0.9985, 0.0121], ["N", 0.6659, 0.163, 0.0146], ["N", 0.8301, 0.4981, 0.0141], ["N", 0.0063, 0.8403, 0.0107], ["N", 0.0016, 0.3362, 0.0135], ["Ga", 0.1667, 0.6666, 0.0536], ["Ga", 0.334, 0.9996, 0.0535], ["Ga", 0.1654, 0.1663, 0.0534], ["Ga", 0.3335, 0.4995, 0.0535], ["Ga", 0.5002, 0.834, 0.053], ["Ga", 0.4984, 0.3322, 0.0534], ["Ga", 0.6658, 0.6666, 0.054], ["Ga", 0.8335, 0.9995, 0.0529], ["Ga", 0.6661, 0.1656, 0.054], ["Ga", 0.8329, 0.4991, 0.054], ["Ga", 0.0027, 0.8363, 0.0525], ["Ga", 0.0007, 0.334, 0.0536], ["N", 0.0, 0.5, 0.0668], ["N", 0.1667, 0.8333, 0.0668], ["N", 0.0, 0.0, 0.0668], ["N", 0.1667, 0.3333, 0.0668], ["N", 0.3333, 0.6667, 0.0668], ["N", 0.3333, 0.1667, 0.0668], ["N", 0.5, 0.5, 0.0668], ["N", 0.6667, 0.8333, 0.0668], ["N", 0.5, 0.0, 0.0668], ["N", 0.6667, 0.3333, 0.0668], ["N", 0.8333, 0.6667, 0.0668], ["N", 0.8333, 0.1667, 0.0668], ["Ga", 0.0, 0.5, 0.1071], ["Ga", 0.1667, 0.8333, 0.1071], ["Ga", 0.0, 0.0, 0.1071], ["Ga", 0.1667, 0.3333, 0.1071], ["Ga", 0.3333, 0.6667, 0.1071], ["Ga", 0.3333, 0.1667, 0.1071], ["Ga", 0.5, 0.5, 0.1071], ["Ga", 0.6667, 0.8333, 0.1071], ["Ga", 0.5, 0.0, 0.1071], ["Ga", 0.6667, 0.3333, 0.1071], ["Ga", 0.8333, 0.6667, 0.1071], ["Ga", 0.8333, 0.1667, 0.1071], ["N", 0.1667, 0.6667, 0.1203], ["N", 0.3333, 1.0, 0.1203], ["N", 0.1667, 0.1667, 0.1203], ["N", 0.3333, 0.5, 0.1203], ["N", 0.5, 0.8333, 0.1203], ["N", 0.5, 0.3333, 0.1203], ["N", 0.6667, 0.6667, 0.1203], ["N", 0.8333, 1.0, 0.1203], ["N", 0.6667, 0.1667, 0.1203], ["N", 0.8333, 0.5, 0.1203], ["N", 0.0, 0.8333, 0.1203], ["N", 1.0, 0.3333, 0.1203], ["Ga", 0.1667, 0.6667, 0.1607], ["Ga", 0.3333, 1.0, 0.1607], ["Ga", 0.1667, 0.1667, 0.1607], ["Ga", 0.3333, 0.5, 0.1607], ["Ga", 0.5, 0.8333, 0.1607], ["Ga", 0.5, 0.3333, 0.1607], ["Ga", 0.6667, 0.6667, 0.1607], ["Ga", 0.8333, 1.0, 0.1607], ["Ga", 0.6667, 0.1667, 0.1607], ["Ga", 0.8333, 0.5, 0.1607], ["Ga", 0.0, 0.8333, 0.1607], ["Ga", 1.0, 0.3333, 0.1607], ["N", 0.0, 0.5, 0.1739], ["N", 0.1667, 0.8333, 0.1739], ["N", 0.0, 0.0, 0.1739], ["N", 0.1667, 0.3333, 0.1739], ["N", 0.3333, 0.6667, 0.1739], ["N", 0.3333, 0.1667, 0.1739], ["N", 0.5, 0.5, 0.1739], ["N", 0.6667, 0.8333, 0.1739], ["N", 0.5, 0.0, 0.1739], ["N", 0.6667, 0.3333, 0.1739], ["N", 0.8333, 0.6667, 0.1739], ["N", 0.8333, 0.1667, 0.1739], ["Ga", 0.0, 0.5, 0.2142], ["Ga", 0.1667, 0.8333, 0.2142], ["Ga", 0.0, 0.0, 0.2142], ["Ga", 0.1667, 0.3333, 0.2142], ["Ga", 0.3333, 0.6667, 0.2142], ["Ga", 0.3333, 0.1667, 0.2142], ["Ga", 0.5, 0.5, 0.2142], ["Ga", 0.6667, 0.8333, 0.2142], ["Ga", 0.5, 0.0, 0.2142], ["Ga", 0.6667, 0.3333, 0.2142], ["Ga", 0.8333, 0.6667, 0.2142], ["Ga", 0.8333, 0.1667, 0.2142], ["N", 0.1667, 0.6667, 0.2274], ["N", 0.3333, 1.0, 0.2274], ["N", 0.1667, 0.1667, 0.2274], ["N", 0.3333, 0.5, 0.2274], ["N", 0.5, 0.8333, 0.2274], ["N", 0.5, 0.3333, 0.2274], ["N", 0.6667, 0.6667, 0.2274], ["N", 0.8333, 1.0, 0.2274], ["N", 0.6667, 0.1667, 0.2274], ["N", 0.8333, 0.5, 0.2274], ["N", 0.0, 0.8333, 0.2274], ["N", 1.0, 0.3333, 0.2274], ["H", 0.3333, 1.0, 0.2485], ["H", 0.1667, 0.1667, 0.2485], ["H", 0.3333, 0.5, 0.2485], ["H", 0.5, 0.8333, 0.2485], ["H", 0.6667, 0.6667, 0.2485], ["H", 0.6667, 0.1667, 0.2485], ["H", 0.8333, 0.5, 0.2485], ["H", 0.0, 0.8333, 0.2485], ["H", 1.0, 0.3333, 0.2485], ["O", 0.8128, 0.4181, 0.6619], ["Ga", 0.9041, 0.8616, 0.8852], ["Ga", 0.4818, 0.2584, 0.7352], ["O", 0.5366, 0.329, 0.8183], ["O", 0.6699, 0.8102, 0.9611], ["O", 0.0089, 0.4489, 0.754], ["O", 0.6769, 0.6316, 0.6651], ["O", 0.9794, 0.0225, 0.9557], ["O", 0.9961, 0.4876, 0.6142], ["O", 0.7467, 0.5358, 0.9196], ["O", 0.1813, 0.9333, 0.8117], ["O", 0.2663, 0.2449, 0.9116], ["O", 0.7718, 0.4401, 0.8585], ["O", 0.5278, 0.7002, 0.8278], ["N", 0.0539, 0.8333, 0.8895], ["O", 0.9966, 0.7418, 0.6634], ["N", 0.6526, 0.3101, 0.9627], ["O", 0.0944, 0.1788, 0.817], ["Ga", 0.6855, 0.1654, 0.9449], ["O", 0.6654, 0.3361, 0.6156], ["Ga", 0.3397, 0.4927, 0.9486], ["O", 0.1755, 0.851, 0.6148], ["O", 0.4321, 0.6197, 0.7581], ["La", 0.7155, 0.1952, 0.8246], ["Ga", 0.9882, 0.3602, 0.7864], ["O", 0.5165, 0.3883, 0.8801], ["Ga", 0.8225, 0.3379, 0.6297], ["Ga", 0.1535, 0.4848, 0.6276], ["Ga", 0.7985, 0.4789, 0.9514], ["O", 0.6448, 0.815, 0.6175], ["O", 0.8011, 0.2194, 0.7126], ["O", 0.2918, 0.3501, 0.6682], ["La", 0.1618, 0.1804, 0.716], ["Ga", 0.7654, 0.0414, 0.7143], ["Ga", 0.6972, 0.4021, 0.8929], ["O", 0.3521, 0.9505, 0.6638], ["La", 0.6739, 0.5725, 0.831], ["Ga", 0.1339, 0.3373, 0.8366], ["O", 0.2835, 0.1529, 0.8496], ["O", 0.4012, 0.5535, 0.9133], ["O", 0.3455, 0.6507, 0.9631], ["Ga", 0.006, 0.3578, 0.9474], ["O", 0.1954, 0.8111, 0.9614], ["N", 0.6057, 0.9259, 0.7384], ["O", 0.8558, 0.4027, 0.8018], ["Ga", 0.5518, 0.7641, 0.7126], ["O", 0.8272, 0.1858, 0.6182], ["O", 0.137, 0.387, 0.7134], ["Ga", 0.3787, 0.6605, 0.8517], ["O", 0.6789, 0.0061, 0.9235], ["O", 0.8467, 0.7049, 0.6138], ["O", 0.5122, 0.5064, 0.961], ["O", 0.3167, 0.6445, 0.6176], ["Ga", 0.0059, 0.8267, 0.7984], ["O", 0.7215, 0.979, 0.8188], ["Ga", 0.9616, 0.3775, 0.7168], ["O", 0.4017, 0.9802, 0.9038], ["O", 0.0291, 0.004, 0.6187], ["Ga", 0.8055, 0.9544, 0.9349], ["O", 0.5094, 0.1514, 0.7615], ["Ga", 0.6787, 0.651, 0.9431], ["La", 0.8275, 0.5238, 0.7628], ["Ga", 0.0983, 0.1983, 0.9292], ["O", 0.0129, 0.7513, 0.7638], ["O", 0.8478, 0.1928, 0.9634], ["O", 0.2366, 0.6982, 0.8501], ["Ga", 0.9134, 0.0606, 0.8056], ["La", 0.6381, 0.7975, 0.7798], ["O", 0.1114, 0.8983, 0.7104], ["Ga", 0.2512, 0.9987, 0.6856], ["O", 0.6765, 0.8984, 0.6857], ["O", 0.1193, 0.5075, 0.6635], ["O", 0.8871, 0.8958, 0.7923], ["O", 0.3068, 0.8629, 0.747], ["Ga", 0.1926, 0.19, 0.6388], ["O", 0.1824, 0.0654, 0.7575], ["Ga", 0.5846, 0.0736, 0.8877], ["La", 0.296, 0.1711, 0.7975], ["La", 0.4428, 0.8167, 0.9283], ["O", 0.2948, 0.4545, 0.8578], ["O", 0.5346, 0.5102, 0.6162], ["O", 0.2661, 0.1057, 0.9643], ["La", 0.8572, 0.8057, 0.6951], ["O", 0.9608, 0.2907, 0.852], ["La", 0.43, 0.1844, 0.9329], ["Ga", 0.469, 0.2533, 0.8522], ["O", 0.8284, 0.6558, 0.9647], ["Ga", 0.1596, 0.8989, 0.7463], ["O", 0.5028, 0.8039, 0.8757], ["O", 0.3812, 0.3399, 0.7502], ["Ga", 0.5362, 0.5248, 0.7493], ["N", 0.0197, 0.3039, 0.9124], ["O", 0.1348, 0.4589, 0.8099], ["O", 0.4812, 0.9816, 0.6153], ["Ga", 0.9826, 0.5696, 0.6714], ["O", 0.9222, 0.0238, 0.7165], ["N", 0.6685, 0.2373, 0.9089], ["La", 0.0531, 0.8494, 0.9376], ["O", 0.6627, 0.6965, 0.7284], ["O", 0.9065, 0.663, 0.8178], ["Ga", 0.3413, 0.0106, 0.6283], ["Ga", 0.6591, 0.8726, 0.8522], ["O", 0.7835, 0.7914, 0.9177], ["O", 0.3854, 0.1644, 0.7041], ["Ga", 0.2595, 0.4854, 0.6829], ["Ga", 0.6801, 0.6785, 0.6292], ["O", 0.9732, 0.4957, 0.9614], ["La", 0.551, 0.3803, 0.6528], ["O", 0.1585, 0.3231, 0.6172], ["N", 0.3782, 0.6678, 0.6953], ["O", 0.7287, 0.0651, 0.8686], ["La", 0.2458, 0.9263, 0.8601], ["O", 0.9909, 0.5548, 0.7092], ["O", 0.9431, 0.0415, 0.9005], ["O", 0.5181, 0.1134, 0.8541], ["O", 0.1404, 0.0643, 0.6692], ["O", 0.6558, 0.5881, 0.7817], ["Ga", 0.3552, 0.4046, 0.8901], ["Ga", 0.902, 0.1837, 0.8859], ["La", 0.0028, 0.5466, 0.8415], ["La", 0.4861, 0.8305, 0.6503], ["N", 0.3456, 0.1806, 0.6213], ["O", 0.7807, 0.8056, 0.8569], ["O", 0.8748, 0.174, 0.7845], ["O", 0.6383, 0.433, 0.7327], ["Ga", 0.0158, 0.8351, 0.6306], ["Ga", 0.4922, 0.9959, 0.7462], ["O", 0.5136, 0.0182, 0.9612], ["La", 0.2461, 0.6242, 0.7395], ["N", 0.1664, 0.3426, 0.9604]]}, "definitions": "The barrier for holes is the channel's valence edge less the insulator's, and that for electrons is the insulator's conduction edge less the channel's. By our own rule, the glass's valence edge passes over one filled level for every 20 anions, which in oxides usually puts it 0.2 to 0.7 eV under the highest, and with nitrogen can put it further. Its conduction edge passes over up to as many empty levels that are spread over fewer than ten atoms.", "run_times": ["r²SCAN and HSE06 on the channel's crystal (4 atoms): 11 s on 16 vCPUs (Intel Xeon).", "melt, quench and vibrations of the glass with PET-MAD, 6 runs (114 atoms): 2,826 to 3,160 s each on 4 vCPUs (AMD EPYC).", "r²SCAN relaxation of the glass in the DFT code, 6 runs (114 atoms): 248 to 647 s each on 16 vCPUs (AMD EPYC, Intel Xeon).", "levels of the glass in the DFT code, once with HSE06 and twice with dielectric-dependent PBE0, 6 runs (114 atoms): 462 to 918 s each on 16 vCPUs (AMD EPYC, Intel Xeon).", "melt and quench of the insulator on the channel with PET-MAD, 10 runs (298 atoms): 1,394 to 3,611 s each on 16 vCPUs (AMD EPYC).", "r²SCAN relaxation of the stack in the DFT code, 10 runs (388 atoms): 368 to 933 s each on 16 vCPUs (AMD EPYC, Intel Xeon)."]}